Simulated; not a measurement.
{"formula": "La2Pd4ZnGe3", "space_group": "P-4m2", "property": "plasma frequency and Fermi velocity", "method": {"name": "r²SCAN", "program": "The DFT code and BoltzTraP2 26.3.1", "known_error": "In our tests on 28 metals, its plasma frequencies missed the measured ones by 13% in the median and were mostly too high, most of all in the magnets Fe and FeSn, at 1.7 and 2.6 times the measured."}, "notes": ["BoltzTraP2 interpolated the bands from 276 irreducible k-points. The sums over the Fermi surface are at 300 K, without spin–orbit coupling. The plasma frequency is Drude's, unscreened. All electrons are taken to have one mean free path λ, which isn't calculated. Correlations that make electrons heavier are left out."], "structure": {"cell": {"a": 4.378, "c": 10.109}, "sites": [["La", "2g", 0, 0.5, 0.2508], ["Pd", "1a", 0, 0, 0], ["Pd", "1b", 0.5, 0.5, 0], ["Pd", "2g", 0, 0.5, 0.6249], ["Zn", "1c", 0.5, 0.5, 0.5], ["Ge", "1d", 0, 0, 0.5], ["Ge", "2g", 0, 0.5, 0.8709]], "relaxed_in": "r²SCAN", "starting_structure": "a calculated one from the Alexandria database"}, "values": {"plasma_frequency_eV": 3.88, "rms_fermi_velocity_1e5_m_per_s": 4.74, "resistivity_times_mean_free_path_1e-16_ohm_m2": 16.7, "lowest_plasma_frequency_eV": 3.07, "highest_plasma_frequency_eV": 4.22, "resistivity_times_mean_free_path_along_best_axis_1e-16_ohm_m2": 14.0, "resistivity_times_mean_free_path_along_worst_axis_1e-16_ohm_m2": 27.2}, "ground_state": {"method": "r²SCAN", "program": "dft", "energy_above_hull_meV_per_atom": 14, "magnetic_order": "none"}, "notes_on_the_results": {"notes": ["The plasma frequency is 4.22 eV in the ab plane and 3.07 along c, with a root mean square of 3.88. On their own k-mesh, these sums have 0.50 states per eV and atom at the Fermi level.", "The resistivity times λ is 14.0 × 10⁻¹⁶ Ω m² in the ab plane and 27.2 along c, with a harmonic mean of 16.7."]}, "run_times": {"this_property": ["r²SCAN single point with band energies (10 atoms, 256 k-points, bands at 50 k-points): 29 s on 4 vCPUs (AMD EPYC).", "r²SCAN single point with band energies, 4 runs (10 atoms, 256 k-points): from 15 s (bands at 126 k-points) to 35 s (bands at 320 k-points) on 16 vCPUs (AMD EPYC), summing to 1.8 min.", "BoltzTraP2, band interpolation and Boltzmann transport, 3 runs (10 atoms): from 3 s (8 bands, 50 irreducible k-points) to 5 s (7 bands, 276 irreducible k-points) on 4 vCPUs (Intel Xeon), summing to 12 s.", "Together these used 31 vCPU-minutes."]}}